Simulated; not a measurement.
{"molecule": "PdO2", "what": "How palladium dioxide ionises, takes up an electron and breaks into ions, in the gas", "formula": "O2Pd", "about": "Each species is calculated as one molecule in vacuum, in its lowest form found. Molecules are chosen to fill series, and some have never been made.", "series": ["The ions of MO2, in the gas", "Ions by the loss of O from MO2, in the gas"], "method": {"program": "PySCF 2.15.1, with density fitting. Our own code converges most of its orbitals, by direct minimisation, moves the atoms, and does some of its sums in a faster order.", "structures": "Relaxed in ωB97X-D3(BJ) and def2-TZVP (def2-SVP on C and H past 12 atoms), with core potentials beyond Kr, and with diffuse s and p functions for an anion. Differences of its forces gave the harmonic vibrations. Hirshfeld's charges and spins rest on spherical, spin-restricted Hartree–Fock atoms in their ground configurations, with fractional fillings.", "search": "A neutral's shapes, conformers and spins were searched with the learned potential OrbMol-v2, and then with DFT. Each ion was relaxed in its likely spins, first in def2-SVP, from the neutral's structure, from forms that the potential proposed and, with up to 8 atoms, from stretched and bent ones. It's the lowest form that any start reached, even if its bonds changed. Other isomers weren't searched for, and may lie lower.", "energies": "Differences of single points on those structures, with all electrons and scalar relativity (X2C), in x2c-TZVPPall with diffuse s, p and d functions (on H, x2c-TZVPall with a diffuse s). Each electronic state is the lowest found in ωB97X-D3(BJ), and the other methods start from it. Open shells are unrestricted, and so is a singlet where that was found to lower it. The main method is ωB97M-V, whose VV10 term is added after convergence, and B2GP-PLYP is a double hybrid. Each species has the spin that is lowest in ωB97M-V, unless all three other functionals put another lower. PBE0, and r²SCAN more so, tend to spread a hole or an extra electron too widely, which makes such ions too stable. An anion counts only if it holds its electron, in ωB97M-V and at its own structure, since the energy of one that doesn't depends on the basis.", "shared_terms": "Every method's value includes the same spin–orbit shift, from two-component X2C with Boettger's screening, in a split-valence basis, with 30% exact and 70% non-collinear Slater exchange, whose spin part is scaled where a transition metal's spin would otherwise change. In tests that scaling itself lowered a state by up to 0.14 eV (2% of an ionisation energy), and which states had it isn't recorded. The shift can also miss much of a degenerate level's lowering, which matters most in small radicals of heavy metals. Adiabatic values and thresholds are for 0 K, with the same unscaled zero-point energies. Vertical ones have none. An affinity is positive where the anion lies below the neutral."}, "checks_against_measurements": ["On 24 measured vertical ionisation energies of transition metals' compounds (d⁰ and d¹⁰ halides and oxides, metallocenes and two carbonyls), ωB97M-V is off by a mean of 0.22 eV (2.3%), which passes the limit of 5% that was set beforehand, as do its trends. It had no case like this one, so this counts as unchecked.", "On 23 measured adiabatic ionisation energies of transition metals' compounds (small oxides, carbonyls, Cp compounds and three monofluorides), ωB97M-V is off by a mean of 0.22 eV (2.9%), which passes the limit of 5% that was set beforehand, as do its trends. It had no case like this one, so this counts as unchecked.", "On 36 measured adiabatic electron affinities of transition metals' compounds (mostly oxides and carbonyls, with only two halides), ωB97M-V is off by a mean of 0.20 eV (9.8%), which passes the limit of 12% that was set beforehand, as do its trends. It had no case like this one, so this counts as unchecked.", "On 14 measured vertical detachment energies (two thirds of them of metal halides' closed-shell anions), ωB97M-V is off by a mean of 0.13 eV (2.7%), but that is too few to judge. It gave no value for 1 more. Its mean signed error is -2.0%, and its largest is 0.22 eV. Its differences between related molecules are 17% off, and 5 of the 5 that are clearly not zero have the right sign. The other methods' mean errors are PBE0-D3(BJ) 11.1% on 14, r²SCAN-D4 15.0% on 14, B2GP-PLYP-D3(BJ) 5.4% on 14, CCSD(T) 1.2% on 14.", "On 16 measured thresholds of dissociative ionisation (of halomethanes, three hydrides and three carbonyls), ωB97M-V is off by a mean of 0.25 eV (2.1%), which passes the limit of 3% that was set beforehand, as do its trends. It had no case like this one, so this counts as unchecked.", "Vertical affinities and the other thresholds have no check of their own."], "check_of_the_search": "120 of these molecules, of up to 25 atoms, were drawn at random and calculated again from other starts, with twice the search. Of 63 main-group ones, 59 kept their ionisation energies and adiabatic affinity within 0.05 eV (about 0.5% of an ionisation energy), and in 1 a value changed by over 0.2 eV or only one search found the ion. Of 57 with a transition metal, 54 kept their ionisation energies and adiabatic affinity within 0.05 eV (about 0.5% of an ionisation energy), and in none a value changed by over 0.2 eV or only one search found the ion.", "check_in_a_second_code": "Psi4 1.11 repeated ωB97M-V's single points for 56 small molecules drawn at random, from its own first guess and with no search for the electronic state. Of 99 adiabatic ionisation energies and affinities, 88 agree within 0.02 eV (about 0.2% of an ionisation energy, or 1% of an affinity), and 9 differ by over 0.1 eV. In 8 of those Psi4's total energies are the higher, as they would be if it stopped in a higher state. The median difference is 0.3 meV. ", "doubts": ["Some of these results are doubtful; see the notes after them."], "ionisation": {"vertical_ionisation_energy": {"eV": {"ωB97M-V": 10.09, "PBE0-D3(BJ)": 10.13, "r²SCAN-D4": 10.21, "B2GP-PLYP-D3(BJ)": 10.22}, "agreement": "They agree on its sign, and span 0.13 eV (1% of ωB97M-V's).", "no_value": {"CCSD(T)": "Its electronic state wasn't found again."}, "of_which_eV": {"spin–orbit": 0.07}}, "adiabatic_ionisation_energy": {"eV": {"ωB97M-V": 10.04, "PBE0-D3(BJ)": 10.12, "r²SCAN-D4": 10.26, "B2GP-PLYP-D3(BJ)": 10.18}, "agreement": "They agree on its sign, and span 0.22 eV (2% of ωB97M-V's).", "no_value": {"CCSD(T)": "Its electronic state wasn't found again."}, "of_which_eV": {"zero-point": -0.02, "spin–orbit": 0.07}}, "the_ion's_relaxation_from_the_neutral's_structure_in_ωB97M-V_eV": -0.03, "the_orbital_that_is_emptied_in_ωB97M-V": {"percent_on": {"O 2p": 86, "Pd 4d": 13}, "rms_radius_Å": 1.2, "without_that_electron_it_is_a": "doublet"}}, "attachment": {"vertical_electron_affinity": {"eV": {"ωB97M-V": 2.98, "PBE0-D3(BJ)": 2.89, "r²SCAN-D4": 2.97, "B2GP-PLYP-D3(BJ)": 3.03}, "agreement": "They agree on its sign, and span 0.14 eV (5% of ωB97M-V's).", "no_value": {"CCSD(T)": "Its electronic state wasn't found again."}, "of_which_eV": {"spin–orbit": -0.06}}, "adiabatic_electron_affinity": {"eV": {"ωB97M-V": 2.99, "PBE0-D3(BJ)": 2.89, "r²SCAN-D4": 2.97, "B2GP-PLYP-D3(BJ)": 3.01}, "agreement": "They agree on its sign, and span 0.12 eV (4% of ωB97M-V's).", "no_value": {"CCSD(T)": "Its electronic state wasn't found again."}, "of_which_eV": {"zero-point": 0.0, "spin–orbit": -0.06}}, "anion's_vertical_detachment_energy": {"eV": {"ωB97M-V": 3.0, "PBE0-D3(BJ)": 2.9, "r²SCAN-D4": 2.98, "B2GP-PLYP-D3(BJ)": 3.02}, "agreement": "They agree on its sign, and span 0.12 eV (4% of ωB97M-V's).", "no_value": {"CCSD(T)": "Its electronic state wasn't found again."}, "of_which_eV": {"spin–orbit": -0.05}}, "the_ion's_relaxation_from_the_neutral's_structure_in_ωB97M-V_eV": 0.0, "the_extra_electron's_orbital_in_the_relaxed_anion_in_ωB97M-V": {"percent_on": {"Pd 4d": 46, "O 2p": 24, "Pd 5s": 14, "beyond the free atoms' filled and partly filled shells": 15}, "rms_radius_Å": 1.5, "without_that_electron_it_is_a": "triplet"}}, "breaking": {"a_threshold_is": "The least energy that an electron has to bring, for two parts at rest in their lowest forms. An ion can appear later than that, since no barrier or rate of breaking is calculated, and attachment happens only at the molecule's resonances, which aren't calculated either. A negative threshold means that the step gives out energy. To break a bond into neutrals or an ion pair, an electron usually has to excite the molecule first, which can take several eV more than the energy given. Only the breaks that are listed were calculated, and another, such as one within a ligand or the loss of H2 or HX, may need less.", "breaks": [{"parts": [{"species": "PdO", "name": "palladium monoxide", "spins": {"PdO": "triplet", "PdO⁺": "quartet", "PdO⁻": "doublet"}, "in_ωB97M-V_eV": {"adiabatic ionisation energy": 8.9, "adiabatic electron affinity": 1.4}}, {"species": "O", "name": "oxygen atom", "spins": {"O": "triplet", "O⁺": "quartet", "O⁻": "doublet"}, "in_ωB97M-V_eV": {"adiabatic ionisation energy": 13.79, "adiabatic electron affinity": 1.47}}], "thresholds": [{"bond dissociation energy at 0 K": "PdO2 → PdO + O", "eV": {"ωB97M-V": 2.29, "PBE0-D3(BJ)": 2.62, "r²SCAN-D4": 3.27, "B2GP-PLYP-D3(BJ)": 2.34}, "agreement": "They agree on its sign, and span 0.98 eV (43% of ωB97M-V's).", "no_value": {"CCSD(T)": "Its electronic state wasn't found again."}, "of_which_eV": {"zero-point": -0.06, "spin–orbit": 0.06}}, {"dissociative ionisation": "e⁻ + PdO2 → PdO⁺ + O + 2 e⁻", "eV": {"ωB97M-V": 11.19, "PBE0-D3(BJ)": 11.47, "r²SCAN-D4": 12.03, "B2GP-PLYP-D3(BJ)": 11.33}, "agreement": "They agree on its sign, and span 0.84 eV (8% of ωB97M-V's).", "no_value": {"CCSD(T)": "Its electronic state wasn't found again."}, "of_which_eV": {"zero-point": -0.06, "spin–orbit": 0.07}, "dissociation_energy_of_PdO2⁺_into_these_in_ωB97M-V_eV": 1.15}, {"dissociative ionisation": "e⁻ + PdO2 → PdO + O⁺ + 2 e⁻", "eV": {"ωB97M-V": 16.07, "PBE0-D3(BJ)": 16.45, "r²SCAN-D4": 16.96, "B2GP-PLYP-D3(BJ)": 15.98}, "agreement": "They agree on its sign, and span 0.98 eV (6% of ωB97M-V's).", "no_value": {"CCSD(T)": "Its electronic state wasn't found again."}, "of_which_eV": {"zero-point": -0.06, "spin–orbit": 0.06}, "dissociation_energy_of_PdO2⁺_into_these_in_ωB97M-V_eV": 6.04}, {"dissociative attachment": "e⁻ + PdO2 → PdO⁻ + O", "eV": {"ωB97M-V": 0.88, "PBE0-D3(BJ)": 1.07, "r²SCAN-D4": 1.46, "B2GP-PLYP-D3(BJ)": 1.0}, "agreement": "They agree on its sign, and span 0.58 eV (66% of ωB97M-V's).", "no_value": {"CCSD(T)": "Its electronic state wasn't found again."}, "of_which_eV": {"zero-point": -0.06, "spin–orbit": 0.04}, "dissociation_energy_of_PdO2⁻_into_these_in_ωB97M-V_eV": 3.88}, {"dissociative attachment": "e⁻ + PdO2 → PdO + O⁻", "eV": {"ωB97M-V": 0.82, "PBE0-D3(BJ)": 1.25, "r²SCAN-D4": 1.78, "B2GP-PLYP-D3(BJ)": 0.96}, "agreement": "They agree on its sign, and span 0.96 eV (117% of ωB97M-V's).", "no_value": {"CCSD(T)": "Its electronic state wasn't found again."}, "of_which_eV": {"zero-point": -0.06, "spin–orbit": 0.06}, "dissociation_energy_of_PdO2⁻_into_these_in_ωB97M-V_eV": 3.81}, {"ion pair": "e⁻ + PdO2 → PdO⁺ + O⁻ + e⁻", "eV": {"ωB97M-V": 9.72, "PBE0-D3(BJ)": 10.1, "r²SCAN-D4": 10.54, "B2GP-PLYP-D3(BJ)": 9.96}, "agreement": "They agree on its sign, and span 0.82 eV (8% of ωB97M-V's).", "no_value": {"CCSD(T)": "Its electronic state wasn't found again."}, "of_which_eV": {"zero-point": -0.06, "spin–orbit": 0.07}}]}], "notes": ["In ωB97M-V the lowest dissociative ionisation here is e⁻ + PdO2 → PdO⁺ + O + 2 e⁻, at 11.19 eV. It's the lowest in the other methods too.", "In ωB97M-V the lowest dissociative attachment here is e⁻ + PdO2 → PdO + O⁻, at 0.82 eV. Another is lower in PBE0-D3(BJ) and r²SCAN-D4."]}, "structures": [{"species": "PdO2", "spin": "triplet", "⟨S²⟩_in_ωB97M-V": 2.86, "spins_relaxed": ["singlet", "triplet", "quintet"], "electronic_energies_of_other_low_spins_over_this_one_eV": {"quintet": {"ωB97M-V": 0.09, "PBE0-D3(BJ)": 0.14, "r²SCAN-D4": 0.29, "B2GP-PLYP-D3(BJ)": 0.02}, "singlet": {"ωB97M-V": 0.14, "PBE0-D3(BJ)": 0.09, "r²SCAN-D4": 0.05, "B2GP-PLYP-D3(BJ)": 0.09, "note": "This is a mixture of spins (⟨S²⟩ is 1.85 in ωB97M-V), so the pure singlet's gap may differ much."}}, "starts_relaxed": {"by the learned potential": 30, "by DFT": 15}, "in_ωB97X-D3(BJ)": {"parts": [{"part": "Pd", "count": 1, "Hirshfeld_charge_e": 0.7, "Hirshfeld_spin": 1.4}, {"part": "O", "count": 1, "distances_Å": {"Pd–O": 1.846}, "Hirshfeld_charge_e": -0.4, "Hirshfeld_spin": -0.64}, {"part": "O", "count": 1, "distances_Å": {"Pd–O": 1.771}, "Hirshfeld_charge_e": -0.3, "Hirshfeld_spin": 1.23}], "angles_degrees": {"O–Pd–O": [180]}, "zero_point_energy_eV": 0.096, "harmonic_wavenumbers_cm⁻¹": "141 162 574 670", "atoms_Å": "Pd 0.000 0.000 0.000; O -0.853 1.033 1.270; O 0.818 -0.992 -1.217"}}, {"species": "PdO2⁺", "spin": "doublet", "⟨S²⟩_in_ωB97M-V": 2.56, "spins_relaxed": ["doublet", "quartet", "sextet"], "electronic_energies_of_other_low_spins_over_this_one_eV": {"sextet": {"ωB97M-V": 0.34, "PBE0-D3(BJ)": 0.45, "r²SCAN-D4": 0.74, "B2GP-PLYP-D3(BJ)": 0.28}}, "starts_relaxed": {"by the learned potential": 48, "by DFT": 18}, "in_ωB97X-D3(BJ)": {"parts": [{"part": "Pd", "count": 1, "Hirshfeld_charge_e": 0.88, "Hirshfeld_spin": 1.05}, {"part": "O", "count": 1, "distances_Å": {"Pd–O": 1.788}, "Hirshfeld_charge_e": 0.03, "Hirshfeld_spin": 1.61}, {"part": "O", "count": 1, "distances_Å": {"Pd–O": 1.922}, "Hirshfeld_charge_e": 0.09, "Hirshfeld_spin": -1.67}], "angles_degrees": {"O–Pd–O": [180]}, "zero_point_energy_eV": 0.074, "harmonic_wavenumbers_cm⁻¹": "132 135 362 560", "atoms_Å": "Pd 0.000 0.000 0.000; O -0.857 0.976 1.230; O 0.925 -1.042 -1.324"}}, {"species": "PdO2⁻", "spin": "doublet", "⟨S²⟩_in_ωB97M-V": 1.48, "spins_relaxed": ["doublet", "quartet", "sextet"], "electronic_energies_of_other_low_spins_over_this_one_eV": {"quartet": {"ωB97M-V": 0.05, "PBE0-D3(BJ)": -0.05, "r²SCAN-D4": -0.05, "B2GP-PLYP-D3(BJ)": 0.17}}, "starts_relaxed": {"by the learned potential": 48, "by DFT": 13}, "in_ωB97X-D3(BJ)": {"parts": [{"part": "Pd", "count": 1, "Hirshfeld_charge_e": 0.18, "Hirshfeld_spin": 0.72}, {"part": "O", "count": 1, "distances_Å": {"Pd–O": 1.791}, "Hirshfeld_charge_e": -0.58, "Hirshfeld_spin": 0.91}, {"part": "O", "count": 1, "distances_Å": {"Pd–O": 1.856}, "Hirshfeld_charge_e": -0.6, "Hirshfeld_spin": -0.62}], "angles_degrees": {"O–Pd–O": [180]}, "zero_point_energy_eV": 0.092, "harmonic_wavenumbers_cm⁻¹": "118 151 499 715", "atoms_Å": "Pd 0.000 0.000 0.000; O -0.809 1.018 1.231; O 0.839 -1.054 -1.276"}}], "notes_on_the_results": {"doubts": ["The quintet of PdO2 lies too close to its triplet to be sure of its spin.", "The singlet of PdO2 lies too close to its triplet to be sure of its spin.", "In ωB97M-V, PdO2 is a mixture of spins (⟨S²⟩ is 2.86, against 2.00 for a pure triplet), and no energy is corrected for that.", "In ωB97M-V, PdO2⁺ is a mixture of spins (⟨S²⟩ is 2.56, against 0.75 for a pure doublet), and no energy is corrected for that.", "The methods disagree on the spin of PdO2⁻: the quartet is lower in PBE0-D3(BJ) and r²SCAN-D4, by up to 0.05 eV. The relaxed PdO2⁻ is taken as the doublet in every method.", "In ωB97M-V, PdO2⁻ is a mixture of spins (⟨S²⟩ is 1.48, against 0.75 for a pure doublet), and no energy is corrected for that.", "In the reference determinant of B2GP-PLYP-D3(BJ), PdO⁻ is a mixture of spins (⟨S²⟩ is 1.48, against 0.75 for a pure doublet), which makes B2GP-PLYP-D3(BJ) less sure.", "In ωB97M-V, PdO2⁺ at the neutral's structure is a mixture of spins (⟨S²⟩ is 2.48, against 0.75 for a pure doublet), and no energy is corrected for that.", "In ωB97M-V, PdO2⁻ at the neutral's structure is a mixture of spins (⟨S²⟩ is 1.45, against 0.75 for a pure doublet), and no energy is corrected for that.", "The lowest state of PdO2⁻ at the neutral's structure differs from the neutral's by more than one electron's orbital, so a spectrum's first strong band may be another's.", "In ωB97M-V, PdO2 at the anion's structure is a mixture of spins (⟨S²⟩ is 2.88, against 2.00 for a pure triplet), and no energy is corrected for that."]}, "run_times": ["search over shapes, conformers and spins, with the learned potential OrbMol-v2, 2 runs (2 to 3 atoms): 18 to 22 s each on 4 vCPUs (AMD EPYC).", "ωB97X-D3(BJ) relaxations of a neutral species, with its vibrations, and its single points in four functionals and with spin–orbit coupling, and its ions at that structure, its Hartree–Fock orbitals and its dipole in small fields, in PySCF, 3 runs (1 to 3 atoms): 36 to 471 s each on 4 vCPUs (AMD EPYC).", "CCSD(T) in a quadruple-zeta basis, in PySCF, 9 runs (2 to 3 atoms): 53 to 245 s each on 8 vCPUs (AMD EPYC, Intel Xeon).", "search over the ions' shapes, conformers and spins, with the learned potential OrbMol-v2 (3 atoms): 31 s on 4 vCPUs (AMD EPYC).", "ωB97X-D3(BJ) relaxations of a cation, with its vibrations, and its single points in four functionals and with spin–orbit coupling, in PySCF, 3 runs (1 to 3 atoms): 7 to 414 s each on 4 vCPUs (AMD EPYC, Intel Xeon).", "ωB97X-D3(BJ) relaxations of an anion, with its vibrations, and its single points in four functionals and with spin–orbit coupling, in PySCF, 3 runs (1 to 3 atoms): 10 to 594 s each on 4 vCPUs (AMD EPYC, Intel Xeon).", "CCSD(T) in a quadruple-zeta basis, in PySCF, 3 runs (1 atoms): 5 to 10 s each on 4 vCPUs (AMD EPYC)."]}